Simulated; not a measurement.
{"formula": "ZnTe", "space_group": "F-43m", "property": "the optical frequencies, with the atoms that move in each", "method": {"name": "lattice dynamics at Γ, starting from the crystal as relaxed in optB86b-vdW", "program": "VASP 6.6.1", "run_in": "optB86b-vdW", "as_run": ["VASP calculated the vibrations at Γ from displacements in optB86b-vdW, for the relaxed crystal."], "in_general": "The harmonic frequencies at the zone centre of the primitive cell are calculated in the ground state's own method and magnetic order, for a metal or an insulator. They leave out the longitudinal shift, anharmonicity and the rest of the zone, so they can't show that a crystal is stable. Against 15 or more crystals' measurements, r²SCAN's and HSE06's highest frequency was typically 2 or 3% off, more if soft. Our DFT code gives the force constants, or VASP the forces on displaced atoms, from which our own scripts take them. The scripts impose the crystal's symmetry and the acoustic sum rule, and find the modes."}, "notes": ["VASP calculated the vibrations at Γ from displacements in optB86b-vdW, for the relaxed crystal."], "values": {"lowest_optical_vibration_at_Γ_in_cm⁻¹": 175, "highest_vibration_at_Γ_without_the_longitudinal_shift_in_cm⁻¹": 175}, "structure": {"cell": {"a": 6.13}, "sites": [["Zn", "4a", 0, 0, 0], ["Te", "4c", 0.25, 0.25, 0.25]], "relaxed_in": "optB86b-vdW", "starting_structure": "a measured one from the Crystallography Open Database"}, "notes_on_the_results": {"notes": ["Optical vibrations at Γ in cm⁻¹: 175 (×3). Its kinetic energy is 66% Zn and 34% Te. In a polar crystal these are the transverse frequencies.", "Each element's frequency in cm⁻¹, if one of its atoms moved in every primitive cell, all in step, with the other atoms held, as a root mean square over sites and directions: Zn 142 and Te 102. The root mean square of all the frequencies at Γ, with the three acoustic ones as zero, is 123 cm⁻¹."]}, "run_times": {"this_calculation": ["VASP, optB86b-vdW forces in one displaced cell for Γ phonons, 2 runs (2 atoms, 7×7×7 k-mesh): 34 to 48 s each on 16 vCPUs (AMD EPYC)."]}}